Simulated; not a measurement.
{"formula": "SrNi4C", "space_group": "P6/mmm", "property": "magnetic ground state among collinear orders", "method": {"name": "r²SCAN", "program": "dft", "known_error": "On metals of V to Ni other than oxides and halides in our tests, it told rightly whether a magnet has a net moment or is an antiferromagnet in 82 of 96, made strong magnets' net moments 14% too large on average, and gave moments to 13 of 22 that have no magnetic order. Its competing phases and elements may have used any of our builds. Put on one zero, their energies agreed within 0.13 meV per atom in nine of ten, but about one magnetic run in fifty ended in another state."}, "notes": ["The moments are spins alone, and a site's is that within a sphere whose radius is about 0.4 of its atom's shortest bond.", "A label such as Ni1 counts that element's sites, in the structure's order.", "Plain r²SCAN's moments in the antiferromagnetic metals that we tested were about right where the measured ones are large, but 1 to 2 μB too high where those are about 2 μB or less. Plain r²SCAN also gives moments, small or large, to many metals that have no magnetic order."], "caution": "Some of these results are doubtful; see the notes after them.", "structure": {"cell": {"a": 5.143, "c": 6.643}, "sites": [["Sr", "1a", 0, 0, 0], ["Sr", "1b", 0, 0, 0.5], ["Ni", "2c", "1/3", "2/3", 0], ["Ni", "6i", 0.5, 0, 0.3075], ["C", "2d", "1/3", "2/3", 0.5]], "relaxed_in": "r²SCAN", "starting_structure": "a calculated one, made by putting other elements into a structure from the Materials Project or the Crystallography Open Database and relaxing it with the learned potential PET-OMat"}, "values": {"magnetic_order": "antiferromagnetic", "kind_of_order_is_decided_in_this_method": true, "net_moment_μB_per_formula_unit": 0.0, "site_moments_μB": {"Ni1": [0.4, -0.4], "Ni2": [0.17, -0.17]}, "list_of_orders": [{"order": "the ground state's order (spins opposed in all of the Ni2–Ni2 pairs at 2.55 Å and none at 2.57 Å)", "energy_meV_per_magnetic_atom": -5.6}, {"order": "parallel spins", "energy_meV_per_magnetic_atom": 0}, {"order": "no moments", "energy_meV_per_magnetic_atom": 8.6}]}, "ground_state": {"method": "r²SCAN", "program": "dft", "energy_above_hull_meV_per_atom": 75}, "notes_on_the_results": {"notes": ["By their coarse meshes of k-points, the list's energies can be several meV off.", "Spins are parallel out to 5.94 Å, and opposed in all of the Ni1–Ni1 pairs at 6.64 Å and in all at 7.28 Å. That leaves out the Ni atoms with smaller moments. The spins form alternating (001) layers, 6.6 Å apart. DFT often gives a metal weak moments that the real one lacks, so this one's may not be real.", "This is the lowest state found from 26 collinear starts. The list's distances and energies, per magnetic atom, are from rougher runs with fewer k-points, on the structure relaxed from parallel spins. With the two compared states relaxed and with the full k-points, this state lies 7.1 meV per magnetic atom below parallel spins. The atoms that count as magnetic here are 1/4 of the Ni."]}}